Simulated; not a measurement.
{"formula": "CaAg4Au4", "space_group": "I4/mmm", "property": "Bader charges", "method": {"name": "r²SCAN, with Bader's analysis of the density", "program": "our DFT code", "known_error": "In our tests on over 100 crystals, our DFT code's and VASP's mean charges of an element differed by 0.01 e in the median, and by about 0.3 e at most, in perchlorates, where our DFT code's match a calculation with all the electrons."}, "notes": ["A Bader charge is not an oxidation state: in a salt it's usually smaller, and in an alloy it also counts how the atoms share the space.", "Our own script averages the atoms' charges, and gives any maximum of the density on a bond between two like atoms of a non-metal or metalloid to those atoms.", "Electrons between the atoms, as in an electride, count as an atom's unless the density has a maximum there.", "The values leave out spin–orbit coupling."], "structure": {"cell": {"a": 8.831, "c": 4.245}, "sites": [["Ca", "2a", 0, 0, 0], ["Ag", "8i", 0.3392, 0, 0], ["Au", "8h", 0.33, 0.33, 0]], "relaxed_in": "r²SCAN", "starting_structure": "a calculated one from the Alexandria database"}, "values": {"mean_charges_e": {"Ca": 1.4, "Ag": 0.1, "Au": -0.45}, "mean_basin_volumes_Å3": {"Ca": 11.8, "Ag": 17.1, "Au": 21.3}}, "ground_state": {"method": "r²SCAN", "program": "our DFT code", "energy_above_hull_meV_per_atom": 74, "magnetic_order": "none"}, "run_times": {"this_property": ["Our DFT code, r²SCAN single point with Bader charges (9 atoms, 648 k-points): 43 s on 4 vCPUs (Intel Xeon)."]}}